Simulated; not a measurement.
{"formula": "C16H40CuN14", "space_group": "I4/m", "property": "magnetic ground state among collinear orders", "method": {"name": "r²SCAN+rVV10", "program": "dft", "known_error": "On insulators without a U in our tests, it told rightly whether a magnet has a net moment or is an antiferromagnet in 124 of 135, missed measured ordered moments by 0.4 μB on average, and gave an order to 9 of 22 that really have none. Its competing phases and elements may have used any of our builds. Put on one zero, their energies agreed within 0.13 meV per atom in nine of ten, but about one magnetic run in fifty ended in another state."}, "notes": ["The moments are spins alone, and a site's is that within a sphere whose radius is about 0.4 of its atom's shortest bond.", "A label such as N4 counts that element's sites, in the structure's order.", "r²SCAN makes azides too stable beside N₂. So an azide can seem stable though the real one would release energy by giving off N₂.", "Without a U, the gap in r²SCAN+rVV10 of a compound with moments on an open d shell can be several times too narrow."], "caution": "Some of these results are doubtful; see the notes after them.", "values": {"magnetic_order": "ferromagnetic", "kind_of_order_is_decided_in_this_method": false, "net_moment_μB_per_formula_unit": 1.0, "magnetisation_T": 0.019, "site_moments_μB": {"Cu": 0.52, "N4": 0.03}, "list_of_orders": [{"order": "spins opposed in half of the Cu–Cu pairs at 9.32 Å", "energy_meV_per_magnetic_atom": 0.0}, {"order": "spins opposed in all of the Cu–Cu pairs at 9.32 Å", "energy_meV_per_magnetic_atom": 0.0}, {"order": "parallel spins", "energy_meV_per_magnetic_atom": 0}, {"order": "no moments", "energy_meV_per_magnetic_atom": 297}]}, "structure": {"cell": {"a": 10.243, "c": 11.731}, "sites": [["Cu", "2a", 0, 0, 0], ["C", "16i", 0.031, 0.3862, 0.328], ["C", "16i", 0.0622, 0.2593, 0.2683], ["N", "4d", 0, 0.5, 0.25], ["N", "8h", 0.0703, 0.8209, 0], ["N", "8h", 0.1845, 0.7979, 0], ["N", "8h", 0.2307, 0.294, 0], ["H", "16i", 0.019, 0.778, 0.2179], ["H", "16i", 0.0536, 0.6253, 0.3835], ["H", "16i", 0.0849, 0.1879, 0.3344], ["H", "16i", 0.081, 0.6126, 0.1196], ["H", "16i", 0.1471, 0.2674, 0.2126]], "relaxed_in": "r²SCAN+rVV10", "starting_structure": "a measured one from the Crystallography Open Database"}, "ground_state": {"method": "r²SCAN+rVV10", "program": "dft", "energy_above_hull_meV_per_atom": 238}, "notes_on_the_results": {"notes": ["By their coarse meshes of k-points, the list's energies can be several meV off.", "Its volume ends 7% smaller than in the measured structure from which it began. The calculation leaves out thermal and zero-point expansion.", "The magnetic order is undecided, since the lowest states are too close to rank with confidence. One of them has opposed spins and no net moment, and the values are for another. The spins lie 9.3 Å or more apart and hardly couple, so they would be paramagnetic at all but the lowest temperatures.", "This is the lowest state found from four collinear starts. The list's distances and energies, per Cu, are from rougher runs with fewer k-points, on the structure relaxed from parallel spins. With the full k-points, and relaxed only where that promised a gain, the best other state lies within 0.1 meV per Cu of it. In the list, the state at +297 is a metal."]}}